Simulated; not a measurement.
{"material": "amorphous SiO₂/largely crystalline HfO₂ with an oxide layer of 50% Be and 50% C, at 3.6×10¹⁴ cations/cm²", "family": "thinner and thicker dipole layers between amorphous silica and largely crystalline hafnia", "design": {"dopant": "Be", "codopant": "C", "share": 50, "cations": 4}, "added_cations_1e14_per_cm2": {"Be": 1.81, "C": 1.81}, "method": "Learned potentials made this structure. NEP89 quenched the two films, and PET-MAD relaxed them, and then, with every mass set to 25 u, melted the middle of the stack at 5000 K, held it at 3200 K for 4.5 ps, cooled it to 1400 K in 9 ps and then to 100 K, and relaxed it. r²SCAN at 500 eV (PAW, Γ point, dipole correction) then relaxed it for up to 12 steps, towards 0.12 eV/Å. Atoms tagged 0 stayed where the potentials put them, and those tagged 2 moved as one body. The undoped stacks' and crystalline oxides' values were calculated beforehand in the DFT code, with the same PAW files. A threshold shift is the vacuum step of a blank, which is the same stack with a layer of HfO₂, less this stack's. In trials with C alone, at eight cations a cell, no chain of bonds joined the silica to the hafnia in 12 of 16 cells. The shift of such a cell is that of two separate faces with the oxide between them, and not of a bonded gate stack. About half of the carbon was free CO₂. The blank's layer has as many cations as this one. What HSE06 adds to the blank is taken from a blank with eight. No cell was tested for whether bonds still join the silica to the hafnia.", "check_against_measurements": "At this dose the method failed its check. With La, Al and Y, mean shifts from the blank were 0.165 V off, where predicting no shift gives 0.166, though the three came out in the measured order. From the stack with no layer, which wasn't the check's zero, they were 0.05 V off. The measured values were interpolated or scaled from other doses, and the other elements and quantities are unchecked at this one. No measured shift was compared for Be. No measured shift was compared for C.", "limits": "There is no silicon channel, gate metal or fixed charge, and the layer was put at the interface by hand. The potentials have no explicit long-range electrostatics. PET-MAD's energies favour large dipoles more than r²SCAN's do, so it probably exaggerates differences between layers. The slab's free faces can set its gap. The melt's height is fixed by an assumed volume for each oxide, which the added thickness mostly repeats.", "note": "This is one small glass. Its step scatters from glass to glass by 0.6 to 1.2 V, depending on the layer, so only the mean of many is a prediction. A state's shares are as the DFT code divides it among the atoms, and another division would give other shares.", "zero_of_the_shifts": "The blank only adds HfO₂ to HfO₂, which should shift nothing, yet its vacuum step lies 0.21 ± 0.05 V from that of the stack with no layer, for an unknown cause. So the zero of these shifts is unsure by about that much, and those from the blank were mostly more negative than the measured ones. This layer's mean shift is negative from the blank and positive from the stack with no layer, so the calculation doesn't show which way it moves a threshold.", "threshold_shift_of_all_cells_V": {"mean": -0.078, "standard_error": 0.097, "cells": 120, "mean_from_the_stack_with_no_layer": 0.145}, "r2SCAN": {"vacuum_step_hafnia_less_silica_eV": 1.817, "slab_gap_eV": 2.188, "highest_filled_state_shares": {"O": 0.96, "Si": 0.0, "Hf": 0.04, "Be": 0.0, "C": 0.0}, "lowest_empty_state_shares": {"O": 0.64, "Si": 0.36, "Hf": 0.0, "Be": 0.0, "C": 0.0}, "threshold_shift_V": -3.809, "largest_force_left_eV_per_angstrom": 0.066, "dopants": {"Be": {"effective_coordination_number": 3.17, "oxygen_bond_angstrom": 1.574, "share_of_its_oxygens_on_Si": 0.8, "share_of_its_oxygens_on_Hf": 0.0}, "C": {"effective_coordination_number": 2.87, "oxygen_bond_angstrom": 1.279, "share_of_its_oxygens_on_Si": 0.17, "share_of_its_oxygens_on_Hf": 0.67}}, "Si_O_Si_bridges": 41, "oxygens_on_one_Si": 13, "O_O_bonds": 0}, "structure_from_the_learned_potentials": {"cell_angstrom": [10.5, 10.5, 28.0], "elements": "O O O Si O Si O Si O O O Si Si O Si O Si O O Si O O O Si Si O O O Si Si O Si O Si O Si O Si O Si O O Si O Si O O O O Si O O O O O O O O O O Si O Si O Si O O O O O Si O Hf Hf O Hf O O O O O O Hf O Hf Hf O Hf O Hf O O O O O Hf Hf Hf O O Hf O Hf O O O O Hf Hf O O O Hf O O O Hf O O Hf O O O Hf O O O O O O Hf O Hf O O O Hf O O Hf O O Hf O Be Be O O C C O O O O", "tags": "1110100110100011111010010000001110010101011001001011010100111100100011102221121221221211112211121112121211212121221211222122212121112122121212211111111111", "positions_angstrom": [[2.678, 5.914, 10.128], [2.402, 10.246, 13.315], [4.414, 0.789, 9.934], [3.048, 6.274, 8.61], [6.622, 4.986, 12.069], [3.704, 4.766, 6.145], [3.866, 1.414, 7.655], [4.112, 2.308, 10.561], [0.414, 9.022, 12.347], [5.513, 8.206, 5.53], [3.995, 1.98, 12.105], [8.765, 9.824, 6.463], [5.03, 0.634, 8.472], [2.208, 0.648, 5.706], [1.977, 9.369, 11.998], [6.736, 0.002, 11.62], [5.595, 7.987, 8.741], [8.47, 8.518, 11.488], [8.429, 1.485, 9.973], [8.962, 6.721, 6.654], [4.092, 0.9, 15.528], [8.94, 5.704, 7.934], [10.147, 10.12, 5.618], [2.862, 6.343, 11.694], [7.987, 1.631, 8.449], [7.657, 6.452, 5.683], [0.04, 3.918, 9.091], [5.44, 9.821, 7.58], [5.764, 9.775, 5.973], [8.961, 4.293, 8.73], [6.592, 7.506, 12.452], [5.808, 6.127, 12.864], [0.787, 1.454, 9.259], [3.611, 1.467, 6.055], [2.461, 5.691, 5.542], [4.515, 1.526, 16.991], [8.666, 0.412, 7.652], [7.857, 1.11, 11.473], [1.766, 6.825, 7.788], [0.929, 10.346, 9.29], [6.324, 6.992, 7.727], [7.922, 4.335, 9.981], [1.08, 3.994, 12.757], [6.371, 1.542, 8.522], [6.106, 6.777, 6.122], [9.237, 0.492, 12.128], [8.414, 3.063, 7.8], [5.112, 5.533, 5.719], [2.044, 9.99, 10.468], [1.471, 6.856, 6.18], [6.27, 8.614, 9.949], [10.095, 9.667, 9.896], [4.819, 0.511, 5.378], [1.765, 5.429, 12.463], [8.879, 8.308, 7.059], [5.387, 3.333, 10.348], [3.632, 4.993, 7.765], [3.628, 3.132, 5.732], [2.699, 7.926, 11.928], [0.609, 3.18, 11.453], [9.678, 9.572, 11.468], [5.947, 5.885, 14.432], [1.202, 9.896, 6.125], [1.726, 8.403, 5.645], [6.809, 3.774, 11.059], [1.096, 9.805, 7.729], [4.09, 7.516, 8.808], [7.354, 10.024, 5.646], [7.382, 2.569, 11.989], [2.724, 2.99, 9.951], [1.066, 2.91, 9.913], [10.402, 6.494, 5.912], [4.074, 9.366, 22.188], [9.331, 9.361, 22.2], [5.221, 0.613, 22.622], [8.216, 6.021, 18.528], [10.199, 4.473, 13.643], [0.295, 2.361, 20.803], [4.181, 5.412, 16.787], [5.546, 5.865, 20.803], [5.217, 4.116, 22.617], [7.191, 4.21, 18.965], [4.07, 5.862, 22.187], [8.077, 2.361, 20.617], [5.817, 7.683, 17.141], [1.412, 0.613, 21.085], [4.374, 8.026, 18.336], [6.08, 4.347, 15.705], [4.06, 7.372, 15.734], [0.528, 7.609, 17.229], [0.298, 9.362, 20.805], [8.072, 5.864, 20.616], [6.943, 7.587, 18.947], [1.24, 3.718, 18.89], [6.957, 9.212, 16.873], [1.407, 7.612, 21.081], [9.635, 4.3, 15.935], [7.609, 2.302, 18.436], [9.937, 5.754, 17.292], [2.781, 0.618, 22.561], [8.095, 9.547, 18.475], [10.474, 7.607, 22.615], [3.562, 2.057, 13.977], [5.217, 7.613, 22.618], [2.157, 9.073, 16.736], [9.363, 7.956, 18.286], [8.035, 0.613, 22.578], [2.342, 4.279, 17.448], [4.072, 2.362, 22.19], [7.852, 3.714, 15.296], [2.82, 5.859, 20.598], [0.978, 3.57, 16.254], [1.408, 4.111, 21.083], [2.826, 9.374, 20.6], [6.816, 0.562, 19.043], [5.552, 9.366, 20.808], [3.008, 9.439, 18.554], [0.004, 8.564, 15.514], [2.777, 4.114, 22.556], [9.329, 2.358, 22.2], [0.292, 5.86, 20.8], [1.553, 7.831, 18.908], [8.032, 7.613, 22.573], [6.662, 4.113, 21.099], [10.474, 4.11, 22.618], [4.311, 6.019, 12.274], [2.824, 2.36, 20.599], [9.239, 3.11, 17.525], [2.778, 7.615, 22.55], [0.738, 0.968, 16.055], [1.356, 9.891, 15.175], [4.748, 3.428, 14.585], [9.326, 5.859, 22.199], [4.312, 0.358, 18.052], [8.031, 4.112, 22.573], [8.081, 9.37, 20.617], [0.433, 1.802, 17.833], [10.478, 0.61, 22.62], [5.977, 2.374, 17.053], [6.666, 0.614, 21.102], [9.186, 6.123, 12.456], [5.551, 2.363, 20.809], [6.662, 7.614, 21.1], [1.503, 0.528, 18.905], [6.855, 8.986, 11.378], [8.112, 7.272, 12.247], [2.197, 6.261, 16.423], [9.215, 0.727, 18.186], [3.497, 6.412, 16.274], [9.476, 5.637, 13.572], [9.164, 6.078, 14.689], [6.934, 5.94, 16.961], [1.866, 3.053, 13.754], [3.42, 2.712, 17.274]]}, "structure_after_r2SCAN": {"cell_angstrom": [10.5, 10.5, 28.0], "elements": "O O O Si O Si O Si O O O Si Si O Si O Si O O Si O O O Si Si O O O Si Si O Si O Si O Si O Si O Si O O Si O Si O O O O Si O O O O O O O O O O Si O Si O Si O O O O O Si O Hf Hf O Hf O O O O O O Hf O Hf Hf O Hf O Hf O O O O O Hf Hf Hf O O Hf O Hf O O O O Hf Hf O O O Hf O O O Hf O O Hf O O O Hf O O O O O O Hf O Hf O O O Hf O O Hf O O Hf O Be Be O O C C O O O O", "tags": "1110100110100011111010010000001110010101011001001011010100111100100011102221121221221211112211121112121211212121221211222122212121112122121212211111111111", "positions_angstrom": [[2.623, 5.908, 10.103], [2.194, 10.231, 13.296], [4.398, 0.754, 9.922], [3.048, 6.274, 8.61], [6.562, 4.987, 12.059], [3.704, 4.766, 6.145], [3.866, 1.414, 7.655], [4.07, 2.263, 10.583], [0.327, 8.868, 12.24], [5.513, 8.206, 5.53], [3.857, 1.888, 12.094], [8.765, 9.824, 6.463], [5.03, 0.634, 8.472], [2.208, 0.648, 5.706], [1.883, 9.317, 11.993], [6.711, 0.026, 11.607], [5.588, 7.993, 8.737], [8.366, 8.496, 11.445], [8.427, 1.487, 9.968], [8.962, 6.721, 6.654], [3.796, 0.87, 15.519], [8.94, 5.704, 7.934], [10.147, 10.12, 5.618], [2.778, 6.318, 11.683], [7.987, 1.631, 8.449], [7.657, 6.452, 5.683], [0.04, 3.918, 9.091], [5.44, 9.821, 7.58], [5.764, 9.775, 5.973], [8.961, 4.293, 8.73], [6.471, 7.491, 12.422], [5.697, 6.104, 12.861], [0.741, 1.441, 9.241], [3.611, 1.467, 6.055], [2.461, 5.691, 5.542], [4.186, 1.511, 16.988], [8.666, 0.412, 7.652], [7.858, 1.108, 11.473], [1.766, 6.825, 7.788], [0.878, 10.332, 9.291], [6.324, 6.992, 7.727], [7.884, 4.327, 9.958], [0.945, 4.005, 12.746], [6.371, 1.542, 8.522], [6.106, 6.777, 6.122], [9.23, 0.433, 12.09], [8.414, 3.063, 7.8], [5.112, 5.533, 5.719], [1.973, 9.962, 10.463], [1.471, 6.856, 6.18], [6.247, 8.661, 9.924], [10.026, 9.639, 9.839], [4.819, 0.511, 5.378], [1.637, 5.435, 12.42], [8.879, 8.308, 7.059], [5.362, 3.275, 10.394], [3.632, 4.993, 7.765], [3.628, 3.132, 5.732], [2.669, 7.906, 11.915], [0.559, 3.149, 11.433], [9.608, 9.502, 11.412], [5.743, 5.873, 14.426], [1.202, 9.896, 6.125], [1.726, 8.403, 5.645], [6.789, 3.765, 11.074], [1.096, 9.805, 7.729], [4.09, 7.516, 8.808], [7.354, 10.024, 5.646], [7.421, 2.578, 11.986], [2.701, 2.957, 9.928], [1.046, 2.887, 9.913], [10.402, 6.494, 5.912], [3.665, 9.273, 22.122], [8.922, 9.268, 22.134], [4.811, 0.52, 22.556], [7.864, 5.962, 18.492], [10.024, 4.445, 13.55], [-0.115, 2.268, 20.737], [3.837, 5.422, 16.709], [5.137, 5.772, 20.737], [4.808, 4.023, 22.551], [6.819, 4.133, 18.891], [3.661, 5.769, 22.121], [7.667, 2.268, 20.551], [5.452, 7.571, 17.034], [1.002, 0.52, 21.019], [4.018, 7.99, 18.217], [5.846, 4.266, 15.694], [3.668, 7.336, 15.584], [0.154, 7.58, 17.155], [-0.112, 9.27, 20.739], [7.663, 5.772, 20.55], [6.561, 7.502, 18.866], [0.868, 3.624, 18.818], [6.573, 9.106, 16.78], [0.997, 7.519, 21.015], [9.345, 4.239, 15.92], [7.274, 2.224, 18.416], [9.604, 5.704, 17.255], [2.371, 0.525, 22.495], [7.678, 9.473, 18.411], [10.064, 7.514, 22.549], [3.366, 2.02, 13.967], [4.807, 7.52, 22.552], [1.801, 9.04, 16.686], [8.982, 7.911, 18.192], [7.626, 0.52, 22.512], [2.005, 4.269, 17.429], [3.662, 2.269, 22.124], [7.58, 3.667, 15.178], [2.41, 5.766, 20.532], [0.685, 3.559, 16.191], [0.999, 4.018, 21.017], [2.416, 9.281, 20.534], [6.424, 0.491, 18.963], [5.142, 9.273, 20.742], [2.652, 9.378, 18.509], [-0.341, 8.574, 15.424], [2.368, 4.021, 22.49], [8.919, 2.266, 22.134], [-0.118, 5.767, 20.734], [1.177, 7.749, 18.826], [7.622, 7.521, 22.507], [6.253, 4.021, 21.033], [10.064, 4.017, 22.552], [4.227, 5.937, 12.206], [2.415, 2.268, 20.533], [8.887, 3.054, 17.464], [2.368, 7.522, 22.484], [0.403, 0.948, 16.025], [1.032, 9.88, 15.142], [4.554, 3.4, 14.475], [8.917, 5.766, 22.133], [3.912, 0.366, 18.054], [7.621, 4.019, 22.507], [7.671, 9.278, 20.551], [0.071, 1.737, 17.825], [10.069, 0.517, 22.554], [5.662, 2.328, 16.993], [6.257, 0.521, 21.036], [9.08, 6.139, 12.392], [5.142, 2.27, 20.743], [6.252, 7.521, 21.034], [1.11, 0.426, 18.844], [6.788, 9.002, 11.378], [7.992, 7.258, 12.222], [1.825, 6.216, 16.329], [8.838, 0.651, 18.144], [3.125, 6.385, 16.164], [9.322, 5.61, 13.507], [8.956, 6.024, 14.616], [6.637, 5.847, 16.899], [1.712, 3.075, 13.756], [3.138, 2.749, 17.201]]}, "run_times": ["melt and quench of 2 cells with the learned potential PET-MAD, 64 runs (154 atoms): 2,190 to 4,213 s each on 4 vCPUs (AMD EPYC, Intel Xeon).", "r²SCAN relaxation, 121 runs (154 atoms): 111 to 4,008 s each on 16 vCPUs (AMD EPYC, Intel Xeon).", "HSE06 single point, 4 runs (154 atoms): 328 to 388 s each on 16 vCPUs (AMD EPYC)."]}